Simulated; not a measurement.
{"formula": "CsGaSbH", "space_group": "P3m1", "property": "relaxed structure and formation energy", "method": {"name": "r²SCAN+rVV10", "program": "dft"}, "notes": ["A learned potential took the relaxation's first steps, and DFT finished it. No distortion of lower symmetry was looked for, except any that an order of spins or orbitals brings, so the crystal may be unstable against one.", "The values with spin–orbit coupling rest on a further run, with no atom moved. All the others leave it out.", "The hull is built from a list of measured and predicted phases of these elements, in the same method. Most of those were relaxed by a learned potential and then loosely by DFT, which in a few left the potential's cell as it was.", "The formation energy leaves out zero-point energy, which matters with so much hydrogen.", "The formation energy is relative to bcc Cs, α-Ga, rhombohedral Sb and H₂ molecules.", "Our list of phases has no other structure of this formula, so none was compared.", "Without spin–orbit coupling, a narrow gap in r²SCAN+rVV10 of a compound of Sb, Te, Hg or Tl can be too wide as well as too narrow.", "With spin–orbit coupling a gap in r²SCAN+rVV10 is usually too narrow, so it needn't be nearer the real one than the gap without."], "values": {"formation_energy_eV_per_atom": -0.439, "energy_above_hull_meV_per_atom": 0, "cohesive_energy_eV_per_atom": 2.67, "band_gap_eV": 1.01, "gap_is_direct": true, "least_direct_gap_eV": 1.01, "density_g_per_cm3": 4.87, "volume_Å3_per_atom": 27.75, "magnetic_order": "none", "formation_energy_with_spin_orbit_eV_per_atom": -0.44, "band_gap_with_spin_orbit_eV": 0.82, "least_direct_gap_with_spin_orbit_eV": 0.82, "dimensions_of_bonding": 3, "is_polar": true, "nearest_neighbours_Å": {"Ga–H": 1.62, "Ga–Sb": 2.69, "Cs–H": 2.8}, "neighbours": {"Cs": "3 H at 2.80 Å, 3 Ga at 3.77 Å and 3 Sb at 3.89 Å [3 more Sb at 4.44 Å]", "Ga": "1 H at 1.62 Å, 3 Sb at 2.69 Å and 3 Cs at 3.77 Å", "Sb": "3 Ga at 2.69 Å and 3 Cs at 3.89 Å [3 more Cs at 4.44 Å]", "H": "1 Ga at 1.62 Å and 3 Cs at 2.80 Å [HGaCs₃ tetrahedron, angles 104 to 114°]"}, "lowest_mixture_of_other_formulas": [{"formula": "Cs2GaSb2", "space_group": "Pnma", "share_of_atoms": 0.458, "formation_energy_eV_per_atom": -0.585, "structure_is_from": "the Materials Project"}, {"formula": "CsGaH4", "space_group": "Pnma", "share_of_atoms": 0.375, "formation_energy_eV_per_atom": -0.284, "structure_is_from": "the Materials Project"}, {"formula": "GaSb", "space_group": "F-43m", "share_of_atoms": 0.133, "formation_energy_eV_per_atom": -0.206, "structure_is_from": "the Materials Project"}, {"formula": "CsGa7", "space_group": "R-3m", "share_of_atoms": 0.033, "formation_energy_eV_per_atom": -0.165, "structure_is_from": "the Materials Project"}], "energy_above_that_mixture_meV_per_atom": -32}, "structure": {"cell": {"a": 4.417, "c": 6.57}, "sites": [["Cs", "1a", 0, 0, 0], ["Ga", "1b", "1/3", "2/3", 0.4222], ["Sb", "1c", "2/3", "1/3", 0.5531], ["H", "1b", "1/3", "2/3", 0.1759]], "relaxed_in": "r²SCAN+rVV10", "before_relaxation": {"source": "a calculated one from the Alexandria database", "space_group": "P3m1", "cell": {"a": 4.482, "c": 6.723}, "sites": [["Cs", "1a", 0, 0, 0], ["Ga", "1b", "1/3", "2/3", 0.422], ["Sb", "1c", "2/3", "1/3", 0.5541], ["H", "1b", "1/3", "2/3", 0.1769]]}}, "notes_on_the_results": {"notes": ["The relaxed crystal is itself among the listed phases, one from Alexandria.", "No moments survive from a start with parallel spins.", "The band gap is direct, at A."], "on_the_method": {"known_error": "On compounds with a large volume per atom in our tests, it missed measured formation enthalpies by 0.06 eV per atom and volumes by 1.7% on average. Its competing phases and elements may have used any of our builds. Put on one zero, their energies agreed within 0.13 meV per atom in nine of ten, but about one magnetic run in fifty ended in another state."}}, "run_times": {"relaxation_and_ground_state": ["The learned potential PET-MAD, first guess at the structure, which DFT may not use (4 atoms): 10 s on 4 vCPUs (Intel Xeon).", "r²SCAN+rVV10 single point, 3 runs (4 atoms): from 3 s (450 k-points) to 8 s (100 k-points, spin-polarised) on 4 vCPUs, summing to 16 s.", "r²SCAN+rVV10 relaxation (4 atoms, 240 k-points, 6 steps): 19 s on 4 vCPUs (Intel Xeon).", "r²SCAN+rVV10 single point with band energies, 2 runs (4 atoms, 100 k-points): 3 s (bands at 3 k-points) and 4 s (bands at 69 k-points) on 4 vCPUs (AMD EPYC).", "r²SCAN+rVV10+SOC single point with band energies (4 atoms, 75 k-points, bands at 6 k-points): 9 s on 4 vCPUs (Intel Xeon).", "r²SCAN+rVV10+SOC single point with band energies (4 atoms, 75 k-points, with a search for the band edges over many further k-points): 3 s on 16 vCPUs (AMD EPYC).", "Together these used 4.9 vCPU-minutes."]}}